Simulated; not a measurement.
{"material": "Ag(001) on Nb-ended Nb₂AlC(0001) (211 MAX structure)", "family": "metal films on conducting carbides and nitrides", "design": {"metal": "Ag(001)", "substrate": "Nb2AlC(0001):Nb"}, "interface": "Ag(001) on Nb-ended Nb₂AlC(0001) (211 MAX structure)", "metal_structure": "fcc", "model": "A clean film on a clean face, at 0 K. It is strained to a common cell with at least six of its atoms to a layer, and never to a smaller one or a multiple of that, even where the two lattices match, so it usually meets the face at many different sites. The work of adhesion is the work to part them, or twice the metal's surface energy if that is less. The contact angle follows from it by the Young–Dupré equation.", "method": "r²SCAN+rVV10 with PAW at 450 eV, in the DFT code. The learned potential PET-MAD searched for the face's reconstruction and the film's placing, and DFT relaxed the lowest that it found, with the ceramic's lower half held and the film's outer layers rigid. There is no dipole correction. Each material's crystal and surface energy, and an insulator's band edges, were calculated once beforehand, and aren't among this design's timed runs.", "check_against_measurements": {"summary": "The work of adhesion was compared with published wetting, mostly read at second hand (Samsonov 1980, Xiao 1996, Nicholas 1998, Frage 2002, and others). Nearly all is of liquid drops, whose works were divided by 0.78, the median ratio of the liquids' measured tensions to the calculated surface energies. Only six pairs on these crystals were scored, too few for a verdict. Changes between Ag, Cu, Co and Ni on TiN were 0.89 J/m² off, against 1.68 for predicting none. The one change of substrate was 2.7 J/m² off, against a single doubtful angle for Co on ZrN, so the least change is supported only for a change of metal. On TiN and TiC, Ag, Cu, Co and Sn came out 0.5 to 1.2 J/m² too high. Pairs that reacted in the laboratory or were disputed were left out, though some are allowed here, such as Co on TiC. The angle was not scored, and the height is unchecked. Those six are all on the rock salt structure. Two that were found later, Cu on Mo₂C and Ag on Ti₂SnC, were missed by 0.1 and 0.2 J/m². The second was calculated to wet fully, so its value is just twice silver's surface energy. The other structures are unchecked, as are films of Sb, Bi and compounds.", "properties": {"work of adhesion": {"bar": "missed, with an error in a change of 1.30 J/m² where at most 0.45 was allowed, on 4 independent changes where 8 were needed", "least_change_taken_as_resolved": "1.5 J/m²"}}}, "known_limit": "The work to part is the strained film's, while the metal's surface energy is the unstrained one. The contact angle, the cap on the work of adhesion and any interface energy therefore mix the two, and may be biased where the strain changes the film's area by over 5%, as it does in this cell. The size of that bias wasn't calculated.", "warnings": ["This face's ending names its highest atoms, or an ionic crystal's highest cation, which needn't make up its whole outer plane."], "work_of_adhesion_J_per_m2": 2.59, "work_to_part_J_per_m2": 3.42, "work_to_part_before_sides_relax_J_per_m2": 3.48, "work_to_part_by_PET_MAD_J_per_m2": 3.13, "given_back_as_sides_relax_J_per_m2": {"film": 0.03, "ceramic": 0.02}, "contact_angle_degrees": 0, "metal_surface_energy_J_per_m2": 1.29, "ceramic_surface_energy_mean_of_both_faces_J_per_m2": 2.66, "first_layer_above_highest_ceramic_atom_angstrom": 2.38, "first_layer_to_nearest_ceramic_atom": {"Ag–Nb": {"least_angstrom": 2.79, "mean_angstrom": 2.84, "film_atoms": 12, "film_atoms_near_the_least": 12, "near_means_within_angstrom": 0.35}, "Ag–C": {"least_angstrom": 3.71, "mean_angstrom": 3.83, "film_atoms": 12, "film_atoms_near_the_least": 12, "near_means_within_angstrom": 0.35}, "Ag–Al": {"least_angstrom": 7.27, "mean_angstrom": 7.28, "film_atoms": 12, "film_atoms_near_the_least": 12, "near_means_within_angstrom": 0.35}}, "in_the_top_angstrom_of_a_cell_of_the_bare_face": "1 Nb", "area_angstrom2": 91.5, "film_principal_strains": [-0.0142, -0.0687], "angle_as_laid_between_film_shortest_in_plane_bond_and_face_shortest_repeat_degrees": 0.0, "k_mesh": [5, 2, 1], "crystals": ["Nb₂AlC is indexed in P63/mmc, with a = 3.099 Å, c = 13.924 Å, as DFT relaxed it. It started from the Materials Project's entry mp-996162, which PET-MAD relaxed first."], "structure_relaxed_by_PET_MAD": {"cell_angstrom": [[4.648, 2.684, 0.0], [-10.846, 13.419, 0.0], [0.0, 0.0, 31.6]], "elements": ["Nb", "Nb", "Nb", "Nb", "Nb", "Nb", "Nb", "Nb", "Nb", "Nb", "Nb", "C", "C", "C", "C", "C", "C", "C", "C", "C", "C", "C", "Nb", "Nb", "Nb", "Nb", "Nb", "Nb", "Nb", "Nb", "Nb", "Nb", "Nb", "Al", "Al", "Al", "Al", "Al", "Al", "Al", "Al", "Al", "Al", "Al", "Nb", "Nb", "Nb", "Nb", "Nb", "Nb", "Nb", "Nb", "Nb", "Nb", "Nb", "C", "C", "C", "C", "C", "C", "C", "C", "C", "C", "C", "Nb", "Nb", "Nb", "Nb", "Nb", "Nb", "Nb", "Nb", "Nb", "Nb", "Nb", "Al", "Al", "Al", "Al", "Al", "Al", "Al", "Al", "Al", "Al", "Al", "Ag", "Ag", "Ag", "Ag", "Ag", "Ag", "Ag", "Ag", "Ag", "Ag", "Ag", "Ag", "Ag", "Ag", "Ag", "Ag", "Ag", "Ag", "Ag", "Ag", "Ag", "Ag", "Ag", "Ag", "Ag", "Ag", "Ag", "Ag", "Ag", "Ag", "Ag", "Ag", "Ag", "Ag", "Ag", "Ag", "Ag", "Ag", "Ag", "Ag", "Ag", "Ag", "Ag", "Ag", "Ag", "Ag", "Ag", "Ag"], "positions_angstrom": [[-7.738, 11.601, 17.17], [-6.173, 8.906, 17.17], [-4.653, 11.646, 17.235], [-4.625, 6.226, 17.181], [-3.11, 8.972, 17.195], [1.57, 6.236, 17.212], [-1.566, 6.294, 17.172], [3.108, 3.563, 17.251], [-0.018, 3.604, 17.168], [-6.2, 14.313, 17.259], [-9.309, 14.31, 17.171], [-7.74, 13.414, 15.999], [-6.183, 10.722, 15.983], [-4.665, 13.414, 15.977], [-4.634, 8.033, 15.96], [-3.111, 10.741, 15.964], [-3.091, 5.347, 15.956], [-1.556, 8.063, 15.955], [-1.552, 2.661, 15.969], [-0.002, 5.381, 15.97], [-6.212, 16.085, 15.979], [1.551, 2.689, 15.993], [-6.201, 12.522, 14.715], [-4.65, 9.841, 14.701], [-7.749, 9.838, 14.711], [-3.098, 7.154, 14.693], [-1.549, 9.837, 14.696], [-1.548, 4.466, 14.701], [0.002, 7.149, 14.694], [-0.001, 1.781, 14.718], [1.551, 4.463, 14.706], [-9.3, 12.518, 14.722], [-7.749, 15.201, 14.718], [-7.752, 11.632, 12.453], [-6.203, 8.95, 12.448], [-4.653, 11.634, 12.452], [-4.651, 6.261, 12.445], [-3.103, 8.948, 12.446], [1.551, 6.256, 12.448], [-1.55, 6.257, 12.445], [3.1, 3.573, 12.455], [0.001, 3.57, 12.45], [-6.2, 14.314, 12.456], [1.547, 0.89, 12.454], [-6.198, 12.524, 10.206], [-4.648, 9.84, 10.206], [-7.747, 9.84, 10.206], [-3.099, 7.157, 10.206], [-1.55, 9.84, 10.206], [-1.55, 4.473, 10.206], [0.0, 7.157, 10.206], [0.0, 1.789, 10.206], [1.55, 4.473, 10.206], [-9.297, 12.524, 10.206], [3.099, 1.789, 10.206], [-7.746, 13.419, 8.96], [-6.197, 10.736, 8.96], [-4.647, 13.419, 8.96], [-4.647, 8.052, 8.96], [-3.098, 10.736, 8.96], [-3.098, 5.368, 8.96], [-1.548, 8.052, 8.96], [-1.548, 2.684, 8.96], [0.001, 5.368, 8.96], [0.001, 0.0, 8.96], [1.551, 2.684, 8.96], [-7.745, 11.631, 7.708], [-6.195, 8.947, 7.708], [-4.646, 11.631, 7.708], [-4.646, 6.263, 7.708], [-3.096, 8.947, 7.708], [1.552, 6.263, 7.708], [-1.547, 6.263, 7.708], [3.102, 3.58, 7.708], [0.003, 3.58, 7.708], [-6.195, 14.315, 7.708], [-9.294, 14.315, 7.708], [-6.198, 12.524, 5.5], [-4.648, 9.841, 5.5], [-7.747, 9.841, 5.5], [-3.099, 7.157, 5.5], [-1.549, 9.841, 5.5], [-1.549, 4.473, 5.5], [0.0, 7.157, 5.5], [0.0, 1.789, 5.5], [1.55, 4.473, 5.5], [-9.297, 12.524, 5.5], [3.099, 1.789, 5.5], [-5.748, 16.236, 19.685], [-7.006, 18.621, 19.665], [-8.307, 21.035, 19.633], [-9.69, 23.487, 19.608], [-11.17, 25.966, 19.615], [-12.733, 28.493, 19.644], [-3.448, 17.688, 19.655], [-4.869, 20.338, 19.625], [-6.268, 22.898, 19.607], [-12.331, 22.686, 19.618], [-13.767, 25.057, 19.651], [-15.211, 27.356, 19.678], [-6.168, 14.401, 21.887], [-7.582, 16.876, 21.879], [-8.948, 19.371, 21.868], [-10.338, 21.846, 21.865], [-11.763, 24.298, 21.876], [-13.22, 26.732, 21.873], [-3.831, 15.753, 21.85], [-5.243, 18.22, 21.866], [-6.611, 20.707, 21.879], [-8.004, 23.176, 21.87], [-9.436, 25.625, 21.865], [-10.902, 28.061, 21.874], [-5.672, 16.329, 24.062], [-7.092, 18.789, 24.062], [-8.513, 21.249, 24.062], [-9.933, 23.709, 24.062], [-11.354, 26.169, 24.062], [-12.774, 28.629, 24.062], [-3.348, 17.671, 24.062], [-4.768, 20.131, 24.062], [-6.189, 22.591, 24.062], [-12.257, 22.367, 24.062], [-13.678, 24.827, 24.062], [-15.098, 27.288, 24.062], [-6.124, 14.428, 26.1], [-7.544, 16.888, 26.1], [-8.965, 19.348, 26.1], [-10.385, 21.808, 26.1], [-11.806, 24.268, 26.1], [-13.226, 26.728, 26.1], [-3.8, 15.77, 26.1], [-5.22, 18.23, 26.1], [-6.641, 20.69, 26.1], [-8.061, 23.15, 26.1], [-9.481, 25.61, 26.1], [-10.902, 28.07, 26.1]]}, "structure_relaxed_by_DFT": {"cell_angstrom": [[4.648, 2.684, 0.0], [-10.846, 13.419, 0.0], [0.0, 0.0, 31.6]], "elements": ["Nb", "Nb", "Nb", "Nb", "Nb", "Nb", "Nb", "Nb", "Nb", "Nb", "Nb", "C", "C", "C", "C", "C", "C", "C", "C", "C", "C", "C", "Nb", "Nb", "Nb", "Nb", "Nb", "Nb", "Nb", "Nb", "Nb", "Nb", "Nb", "Al", "Al", "Al", "Al", "Al", "Al", "Al", "Al", "Al", "Al", "Al", "Nb", "Nb", "Nb", "Nb", "Nb", "Nb", "Nb", "Nb", "Nb", "Nb", "Nb", "C", "C", "C", "C", "C", "C", "C", "C", "C", "C", "C", "Nb", "Nb", "Nb", "Nb", "Nb", "Nb", "Nb", "Nb", "Nb", "Nb", "Nb", "Al", "Al", "Al", "Al", "Al", "Al", "Al", "Al", "Al", "Al", "Al", "Ag", "Ag", "Ag", "Ag", "Ag", "Ag", "Ag", "Ag", "Ag", "Ag", "Ag", "Ag", "Ag", "Ag", "Ag", "Ag", "Ag", "Ag", "Ag", "Ag", "Ag", "Ag", "Ag", "Ag", "Ag", "Ag", "Ag", "Ag", "Ag", "Ag", "Ag", "Ag", "Ag", "Ag", "Ag", "Ag", "Ag", "Ag", "Ag", "Ag", "Ag", "Ag", "Ag", "Ag", "Ag", "Ag", "Ag", "Ag"], "positions_angstrom": [[-7.756, 11.613, 17.126], [-6.191, 8.922, 17.13], [-4.66, 11.657, 17.178], [-4.63, 6.235, 17.138], [-3.113, 8.979, 17.148], [1.57, 6.235, 17.163], [-1.567, 6.289, 17.131], [3.112, 3.562, 17.184], [-0.022, 3.59, 17.127], [-6.199, 14.321, 17.189], [-9.311, 14.313, 17.125], [-7.758, 13.412, 15.964], [-6.202, 10.726, 15.958], [-4.665, 13.419, 15.935], [-4.647, 8.039, 15.945], [-3.115, 10.744, 15.938], [-3.097, 5.35, 15.938], [-1.561, 8.061, 15.94], [-1.554, 2.666, 15.936], [-0.01, 5.372, 15.951], [-6.208, 16.093, 15.936], [1.538, 2.683, 15.961], [-6.208, 12.521, 14.695], [-4.657, 9.84, 14.691], [-7.757, 9.836, 14.687], [-3.106, 7.154, 14.684], [-1.556, 9.837, 14.685], [-1.557, 4.468, 14.685], [-0.004, 7.151, 14.687], [-0.011, 1.781, 14.687], [1.543, 4.465, 14.693], [-9.309, 12.518, 14.688], [-7.756, 15.202, 14.696], [-7.751, 11.629, 12.44], [-6.202, 8.947, 12.439], [-4.654, 11.629, 12.44], [-4.653, 6.26, 12.438], [-3.104, 8.945, 12.439], [1.546, 6.258, 12.439], [-1.552, 6.259, 12.438], [3.095, 3.575, 12.441], [-0.001, 3.574, 12.439], [-6.202, 14.311, 12.441], [1.548, 0.892, 12.44], [-6.198, 12.524, 10.206], [-4.648, 9.84, 10.206], [-7.747, 9.84, 10.206], [-3.099, 7.157, 10.206], [-1.55, 9.84, 10.206], [-1.55, 4.473, 10.206], [0.0, 7.157, 10.206], [0.0, 1.789, 10.206], [1.55, 4.473, 10.206], [-9.297, 12.524, 10.206], [3.099, 1.789, 10.206], [-7.746, 13.419, 8.96], [-6.197, 10.736, 8.96], [-4.647, 13.419, 8.96], [-4.647, 8.052, 8.96], [-3.098, 10.736, 8.96], [-3.098, 5.368, 8.96], [-1.548, 8.052, 8.96], [-1.548, 2.684, 8.96], [0.001, 5.368, 8.96], [0.001, 0.0, 8.96], [1.551, 2.684, 8.96], [-7.745, 11.631, 7.708], [-6.195, 8.947, 7.708], [-4.646, 11.631, 7.708], [-4.646, 6.263, 7.708], [-3.096, 8.947, 7.708], [1.552, 6.263, 7.708], [-1.547, 6.263, 7.708], [3.102, 3.58, 7.708], [0.003, 3.58, 7.708], [-6.195, 14.315, 7.708], [-9.294, 14.315, 7.708], [-6.198, 12.524, 5.5], [-4.648, 9.841, 5.5], [-7.747, 9.841, 5.5], [-3.099, 7.157, 5.5], [-1.549, 9.841, 5.5], [-1.549, 4.473, 5.5], [0.0, 7.157, 5.5], [0.0, 1.789, 5.5], [1.55, 4.473, 5.5], [-9.297, 12.524, 5.5], [3.099, 1.789, 5.5], [-5.717, 16.27, 19.604], [-7.044, 18.627, 19.603], [-8.302, 21.049, 19.573], [-9.668, 23.483, 19.538], [-11.156, 25.948, 19.542], [-12.732, 28.465, 19.57], [-3.393, 17.676, 19.577], [-4.882, 20.31, 19.557], [-6.261, 22.91, 19.535], [-12.321, 22.696, 19.551], [-13.766, 25.051, 19.593], [-15.224, 27.343, 19.603], [-6.142, 14.416, 21.808], [-7.548, 16.877, 21.807], [-8.949, 19.349, 21.79], [-10.322, 21.833, 21.788], [-11.752, 24.285, 21.796], [-13.219, 26.719, 21.791], [-3.804, 15.761, 21.756], [-5.22, 18.241, 21.762], [-6.626, 20.713, 21.798], [-8.006, 23.194, 21.792], [-9.441, 25.641, 21.791], [-10.91, 28.068, 21.798], [-5.66, 16.336, 23.966], [-7.08, 18.796, 23.966], [-8.5, 21.256, 23.966], [-9.921, 23.717, 23.966], [-11.341, 26.177, 23.966], [-12.762, 28.637, 23.966], [-3.336, 17.678, 23.966], [-4.756, 20.138, 23.966], [-6.176, 22.598, 23.966], [-12.245, 22.375, 23.966], [-13.666, 24.835, 23.966], [-15.086, 27.295, 23.966], [-6.112, 14.435, 26.003], [-7.532, 16.895, 26.003], [-8.952, 19.355, 26.003], [-10.373, 21.816, 26.003], [-11.793, 24.276, 26.003], [-13.214, 26.736, 26.003], [-3.788, 15.777, 26.003], [-5.208, 18.237, 26.003], [-6.628, 20.697, 26.003], [-8.049, 23.157, 26.003], [-9.469, 25.618, 26.003], [-10.889, 28.078, 26.003]]}, "work_of_adhesion_is_capped": "The calculated work to part is larger than the metal's own work of cohesion, so the work of adhesion is the latter. The work to part is the interface's, and a margin of under about 0.1 J/m² doesn't settle which would break first.", "run_times": ["search of a film's placings with PET-MAD (136 atoms): 63 s on 16 vCPUs (Intel Xeon).", "r²SCAN+rVV10 relaxation of a slab, 5 runs (48 to 136 atoms): 108 to 419 s each on 16 vCPUs (Intel Xeon)."]}